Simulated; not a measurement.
{"formula": "C9H10N4O", "space_group": "P-1", "property": "relaxed structure and formation energy", "method": {"name": "r²SCAN+rVV10", "program": "dft", "known_error": "On molecular and organic crystals with hydrogen in our tests, none with a Hubbard U, it put 14 formation energies 0.1 eV per atom below their measured enthalpies, and made volumes 5% too small, on average. Its competing phases and elements may have used any of our builds. Put on one zero, their energies agreed within 0.13 meV per atom in nine of ten, but about one magnetic run in fifty ended in another state."}, "notes": ["The hull is built from a list of measured and predicted phases of these elements, in the same method. Most of those were relaxed by a learned potential and then loosely by DFT, which in a few left the potential's cell as it was.", "The formation energy leaves out zero-point energy, which matters with so much hydrogen, and in our tests those of compounds rich in N–H bonds lay 0.06 to 0.19 eV per atom below their measured enthalpies.", "The cohesive energy is relative to free atoms, and not to free molecules.", "An organic compound can lie far above the hull and still keep, since its bonds change only over high barriers.", "The groups are judged by their atoms' distances, and leave out bonds to metals.", "A label such as C1 counts that element's sites, in the structure's order.", "The formation energy is relative to graphite, H₂ molecules, O₂ molecules and N₂ molecules.", "Our list of phases has no other structure of this formula, so none was compared.", "In a crystal of molecules, the gap in r²SCAN+rVV10 was typically 35 to 45% narrower than by G₀W₀ in our tests."], "values": {"formation_energy_eV_per_atom": -0.105, "energy_above_hull_meV_per_atom": 208, "cohesive_energy_eV_per_atom": 4.89, "band_gap_eV": 3.7, "gap_is_direct": false, "least_direct_gap_eV": 3.73, "density_g_per_cm3": 1.41, "volume_Å3_per_atom": 9.33, "magnetic_order": "none", "covalent_groups_of_non_metals_per_formula_unit": {"C9H10N4O": 1}, "dimensions_of_bonding": 0, "is_polar": false, "nearest_neighbours_Å": {"H–N": 1.01, "C–H": 1.08, "C–N": 1.17, "C–O": 1.36, "C–C": 1.38}, "neighbours": {"C1": "3 H at 1.09 Å and 1 O at 1.43 Å", "C2": "1 O at 1.36 Å and 2 C at 1.39 and 1.40 Å", "C3, C4, C5 and C7": "1 H at 1.08 to 1.09 Å and 2 C at 1.38 to 1.40 Å (C–C–C 119 to 121°)", "C6": "2 C at 1.39 and 1.40 Å and 1 N at 1.41 Å", "C8": "3 N (1 at 1.33 and 2 at 1.34 Å)", "C9": "2 N at 1.17 and 1.30 Å (174° apart)", "H1, H2, H3, H4, H5, H7 and H10": "1 C at 1.08 to 1.09 Å", "H6": "1 N at 1.01 Å, facing 1 O at 2.13 Å (N–H···O 144°)", "H8 and H9": "1 N at 1.02 to 1.03 Å, facing 1 N at 1.90 to 1.92 Å (N–H···N 167 to 172°)", "O": "2 C at 1.36 and 1.43 Å (117° apart)", "N1": "2 H at 1.01 and 1.02 Å (115° apart) and 1 C at 1.33 Å", "N2": "1 H at 1.03 Å and 2 C at 1.34 and 1.41 Å (C–N–C 129°)", "N3": "1 C at 1.17 Å", "N4": "2 C at 1.30 and 1.34 Å (121° apart)"}, "lowest_mixture_of_other_formulas": [{"formula": "NH3", "space_group": "P2_13", "share_of_atoms": 0.333, "formation_energy_eV_per_atom": -0.365, "structure_is_from": "the Materials Project"}, {"formula": "C", "share_of_atoms": 0.333}, {"formula": "NH4CH2O2N", "space_group": "Ibam", "share_of_atoms": 0.229, "formation_energy_eV_per_atom": -0.731, "structure_is_from": "the Materials Project"}, {"formula": "C3H6N6", "space_group": "P2_1/c", "share_of_atoms": 0.104, "formation_energy_eV_per_atom": -0.23}], "energy_above_that_mixture_meV_per_atom": 208}, "measured": ["Measured at 293 K: a = 6.904 Å, b = 8.431 Å, c = 9.555 Å, α = 111.21°, β = 92.02° and γ = 107.74° (Cunningham et al., Acta Crystallographica C, 1997; COD 2006276). The relaxed volume is 8.1% smaller. In the measured cell, the relaxed fractional coordinates put every atom but H within 0.25 Å of its measured place, and every H within 0.39 Å. A measured place of H is often rough, above all where it was found with X-rays, which hardly see H and put it too near the atom that it is bonded to.", "Measured: volume 10.15 Å³/atom (293 K, diffraction)."], "structure": {"cell": {"a": 6.952, "b": 7.766, "c": 9.439, "alpha": 107.72, "beta": 89.69, "gamma": 111.68}, "sites": [["C", "2i", 0.0118, 0.2796, 0.0582], ["C", "2i", 0.0154, 0.4815, 0.7226], ["C", "2i", 0.0346, 0.2358, 0.5], ["C", "2i", 0.0734, 0.6573, 0.4178], ["C", "2i", 0.2154, 0.5156, 0.7795], ["C", "2i", 0.235, 0.2688, 0.5568], ["C", "2i", 0.3234, 0.4088, 0.6963], ["C", "2i", 0.3739, 0.0959, 0.3407], ["C", "2i", 0.4733, 0.0817, 0.8282], ["H", "2i", 0.0391, 0.6568, 0.0154], ["H", "2i", 0.0393, 0.876, 0.6067], ["H", "2i", 0.134, 0.2325, 0.0106], ["H", "2i", 0.121, 0.8439, 0.9301], ["H", "2i", 0.228, 0.6809, 0.4616], ["H", "2i", 0.2324, 0.2501, 0.2748], ["H", "2i", 0.2901, 0.6234, 0.8871], ["H", "2i", 0.3446, 0.1301, 0.1369], ["H", "2i", 0.4177, 0.1081, 0.5534], ["H", "2i", 0.478, 0.4331, 0.7415], ["O", "2i", 0.1034, 0.4231, 0.2022], ["N", "2i", 0.2911, 0.1447, 0.2393], ["N", "2i", 0.3483, 0.1554, 0.4856], ["N", "2i", 0.4264, 0.1486, 0.9453], ["N", "2i", 0.4869, 0.984, 0.3075]], "relaxed_in": "r²SCAN+rVV10", "before_relaxation": {"source": "a measured one from the Crystallography Open Database", "space_group": "P-1", "cell": {"a": 6.904, "b": 8.431, "c": 9.555, "alpha": 111.21, "beta": 92.02, "gamma": 107.74}, "sites": [["C", "2i", 0.0071, 0.2814, 0.0546], ["C", "2i", 0.0225, 0.4854, 0.7212], ["C", "2i", 0.0323, 0.2364, 0.5022], ["C", "2i", 0.0709, 0.6513, 0.4168], ["C", "2i", 0.2211, 0.5144, 0.7802], ["C", "2i", 0.2305, 0.2641, 0.5598], ["C", "2i", 0.3239, 0.4019, 0.6973], ["C", "2i", 0.379, 0.0981, 0.3455], ["C", "2i", 0.4583, 0.0646, 0.8258], ["H", "2i", 0.0181, 0.6563, 0.0126], ["H", "2i", 0.0376, 0.865, 0.5978], ["H", "2i", 0.1055, 0.2168, 0.0131], ["H", "2i", 0.1258, 0.8077, 0.9443], ["H", "2i", 0.2142, 0.6694, 0.4599], ["H", "2i", 0.254, 0.246, 0.282], ["H", "2i", 0.2899, 0.6157, 0.8805], ["H", "2i", 0.335, 0.131, 0.151], ["H", "2i", 0.4, 0.11, 0.548], ["H", "2i", 0.4682, 0.4222, 0.7389], ["O", "2i", 0.093, 0.4118, 0.2047], ["N", "2i", 0.3139, 0.1602, 0.2517], ["N", "2i", 0.3391, 0.1446, 0.4869], ["N", "2i", 0.4038, 0.1182, 0.9396], ["N", "2i", 0.4873, 0.985, 0.3094]]}}, "notes_on_the_results": {"notes": ["DFT reaches this structure both by itself and after a learned potential has taken the relaxation's first steps. No distortion of lower symmetry was looked for, except any that an order of spins or orbitals brings, so the crystal may be unstable against one.", "Its volume ends 8% smaller and its cell's b ends 8% shorter than in the measured structure from which it began. The calculation leaves out thermal and zero-point expansion.", "The strongest bonds, judged by their lengths, form separate C₉H₁₀ON₄ groups, and the shortest contact between those is H–N at 1.90 Å. Between atoms other than H it is N–N at 2.92 Å.", "No moments survive from a start with parallel spins.", "The band gap is indirect, from Γ to the zone-boundary point k = (0, 0, 0.5). The least direct gap lies at Γ. Here k is in the reciprocal axes of the conventional cell."]}, "run_times": {"relaxation_and_ground_state": ["The learned potential PET-MAD, first guess at the structure, which DFT may not use (48 atoms): 44 s on 4 vCPUs (AMD EPYC).", "r²SCAN+rVV10 single point, 2 runs (48 atoms, 24 k-points, spin-polarised): 11 to 13 s each on 16 vCPUs (AMD EPYC).", "r²SCAN+rVV10 relaxation, 5 runs (48 atoms): from 5 s (24 k-points, 2 steps) to 32 s (24 k-points, 17 steps) on 16 vCPUs (AMD EPYC), summing to 94 s.", "r²SCAN+rVV10 single point with band energies, 2 runs (48 atoms, 24 k-points): 12 s (bands at 22 k-points) and 16 s (bands at 106 k-points) on 16 vCPUs (AMD EPYC).", "Together these used 42 vCPU-minutes."]}}